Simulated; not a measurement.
{"formula": "Nd2Te3", "space_group": "Pnma", "property": "the band gap in LAK, TASK, mTASK or HLE17, semilocal stand-ins for a hybrid", "method": {"name": "a meta-GGA made for gaps, starting from the crystal as relaxed in r²SCAN+rVV10", "program": "VASP 6.6.1", "settings": {"functional": "mTASK"}, "run_in": "mTASK", "in_general": "Each meta-GGA is self-consistent on the ground state's structure and magnetic order, without spin–orbit coupling. Against measured gaps, our mean signed errors for s–p semiconductors and for insulators over 4.5 eV were: TASK +0.1 and −0.5 eV, mTASK +0.4 and +0.5, LAK −0.2 and −2.4, HLE17 −0.3 and −1.7, and r²SCAN −0.6 and −2.5. All were low for oxides with empty d shells, and TASK averaged −0.7 in oxides and fluorides. VASP gives the levels, and our own scripts find the band edges. Any check in GPAW calls Libxc through a wrapper of our own for LAK and HLE17, and makes some of its PAW files afresh.", "caveats": ["Our PAW files hold the 4f electrons of Nd in the core, as those of a trivalent ion, so its 4f moments and levels are left out unless a method treats that shell by name."]}, "values": {"band_gap_in_mTASK_in_eV": 0.67, "excess_of_the_least_direct_gap_over_the_band_gap_in_mTASK_in_eV": 0}, "structure": {"cell": {"a": 12.294, "b": 4.411, "c": 11.982}, "sites": [["Nd", "4c", 0.0166, 0.25, 0.1874], ["Nd", "4c", 0.1961, 0.25, 0.4985], ["Te", "4c", 0.1193, 0.25, 0.9428], ["Te", "4c", 0.2748, 0.25, 0.1982], ["Te", "4c", 0.4569, 0.25, 0.8764]], "relaxed_in": "r²SCAN+rVV10", "starting_structure": "a measured one from the Crystallography Open Database"}, "notes_on_the_results": {"notes": ["Band gap in mTASK, by VASP, on the structure that r²SCAN+rVV10 gave: 0.67 eV, direct, at Γ.", "Band gap in r²SCAN+rVV10 itself, by our DFT code in the ground state: 0.14 eV, direct, at Γ."]}, "run_times": {"this_calculation": ["VASP, mTASK ground state and band-edge search (20 atoms, 32 k-points): 15 min on 16 vCPUs (AMD EPYC)."]}}